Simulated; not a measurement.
{"formula": "TiMoSn4", "space_group": "I4/mcm", "property": "Mössbauer parameters", "of": {"nucleus": "119Sn"}, "method": {"name": "r²SCAN", "program": "dft", "known_error": "In our tests its isomer shifts missed 27 measured ones by 0.12 mm/s on average, and its splittings were typically a quarter off, and too large for tin(II)."}, "notes": ["The parameters are for atoms at rest. Velocities are for the γ ray of 23.87 keV. The splitting has the sign of eQVzz, for the excited level's tabulated quadrupole moment Q of −132 mb (Stone, IAEA, INDC(NDS)-0833, 2021).", "The isomer shift is against CaSnO₃ or SnO₂, from the density at the nucleus by a straight line that is fitted to the measured shifts of 27 sites. How well it ranks similar crystals hasn't been tested.", "Spin–orbit coupling is left out, which can move the gradients at and beside Sn. In our tests it moved some heavy elements' by next to nothing, and Bi's in Bi₂Se₃ by over half.", "The remaining notes are on the crystal's structure and ground state.", "r²SCAN puts grey tin, the reference for Sn, about 0.1 eV per atom too far below white tin, the metal (against the real difference in Mehl et al., arXiv:2010.07168). So a metal's formation energy can be about 0.1 eV too high for each Sn atom, as our fit to measured intermetallics also finds, with a wide scatter. That changes its energy above the hull only where elemental Sn is a competing phase."], "structure": {"cell": {"a": 6.825, "c": 11.161}, "sites": [["Ti", "4c", 0, 0, 0], ["Mo", "4a", 0, 0, 0.25], ["Sn", "16l", 0.1547, 0.6547, 0.1349]], "relaxed_in": "r²SCAN", "starting_structure": "a calculated one from the Alexandria database"}, "values": {"sites": {"Sn": {"isomer_shift_mm_per_s": 2.0, "quadrupole_splitting_mm_per_s": 1.5, "Vzz_1e21_V_per_m2": -17.8, "asymmetry": 0.32, "Vzz_axis": "at right angles to c"}}}, "ground_state": {"method": "r²SCAN", "program": "dft", "energy_above_hull_meV_per_atom": 27, "magnetic_order": "none"}, "notes_on_the_results": {"notes": ["By Löwdin's projections, Sn's valence shell holds 1.42 s and 2.69 p electrons, of which the p orbital along the axis of Vzz holds 1.04 electrons, and the two across it 0.83 each on average. These counts move charge from anions to cations, so they compare only between sites with like neighbours, and to about 0.03 electron. In our tests such counts followed large changes of a gradient, but not always those of about 10%. In a few test crystals an s electron was worth about +3.6 mm/s of shift, and a p electron −0.4."]}, "run_times": {"this_property": ["r²SCAN single point with electric field gradients (12 atoms, 800 k-points): 15 s on 16 vCPUs (AMD EPYC).", "r²SCAN single point with electric field gradients (12 atoms, 400 k-points): 23 s on 4 vCPUs (AMD EPYC).", "r²SCAN single point (12 atoms, 400 k-points): 22 s on 4 vCPUs (AMD EPYC).", "Together these used 7.0 vCPU-minutes."]}}